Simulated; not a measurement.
{"material": "amorphous SiO₂/largely crystalline HfO₂ with an oxide layer of 50% Mg and 50% Sr", "family": "dipole layers between amorphous silica and largely crystalline hafnia", "design": {"dopant": "Mg", "codopant": "Sr", "share": 50}, "added_cations_1e14_per_cm2": {"Mg": 3.63, "Sr": 3.63}, "method": "Learned potentials made this structure. NEP89 quenched the two films, and PET-MAD relaxed them, and then, with every mass set to 25 u, melted the middle of the stack at 5000 K, held it at 3200 K for 4.5 ps, cooled it to 1400 K in 9 ps and then to 100 K, and relaxed it. r²SCAN at 500 eV (PAW, Γ point, dipole correction) then relaxed it for up to 12 steps, towards 0.12 eV/Å. Atoms tagged 0 stayed where the potentials put them, and those tagged 2 moved as one body. The undoped stacks' and crystalline oxides' values were calculated beforehand in the DFT code, with the same PAW files. A threshold shift is the vacuum step of a blank, which is the same stack with a layer of HfO₂, less this stack's.", "check_against_measurements": "This method missed its check: for six elements, differences between mean shifts were 0.32 V off, where 0.25 was allowed and predicting no change gives 0.44. That supports a large change's direction, and not its size. The other quantities are unchecked. Measured with Sr alone, in other stacks: the most negative of five caps of unknown dose (Kirsch et al., Applied Physics Letters, 2008), whose shifts were 0.25 to 0.6 V in size (Sivasubramani et al., VLSI Symposium 2007).", "limits": "There is no silicon channel, gate metal or fixed charge, and the layer was put at the interface by hand. The potentials have no explicit long-range electrostatics. PET-MAD's energies favour large dipoles more than r²SCAN's do, so it probably exaggerates differences between layers. The slab's free faces can set its gap. The melt's height is fixed by an assumed volume for each oxide, which the added thickness mostly repeats.", "note": "This is one small glass. Its step scatters from glass to glass by 0.6 to 1.2 V, depending on the layer, so only the mean of many is a prediction. A state's shares are as the DFT code divides it among the atoms, and another division would give other shares.", "zero_of_the_shifts": "The blank only adds HfO₂ to HfO₂, which should shift nothing, yet its vacuum step lies 0.26 ± 0.05 V from that of the stack with no layer, for an unknown cause. So the zero of these shifts is unsure by about that much, and those from the blank were mostly more negative than the measured ones.", "threshold_shift_of_all_cells_V": {"mean": -0.717, "standard_error": 0.08, "cells": 128, "mean_from_the_stack_with_no_layer": -0.452}, "r2SCAN": {"vacuum_step_hafnia_less_silica_eV": -0.733, "slab_gap_eV": 4.149, "highest_filled_state_shares": {"Si": 0.0, "O": 0.95, "Hf": 0.04, "Sr": 0.0, "Mg": 0.01}, "lowest_empty_state_shares": {"Si": 0.0, "O": 0.41, "Hf": 0.58, "Sr": 0.0, "Mg": 0.0}, "threshold_shift_V": -0.672, "largest_force_left_eV_per_angstrom": 0.098, "dopants": {"Mg": {"effective_coordination_number": 4.05, "oxygen_bond_angstrom": 2.01, "share_of_its_oxygens_on_Si": 0.33, "share_of_its_oxygens_on_Hf": 0.72}, "Sr": {"effective_coordination_number": 5.46, "oxygen_bond_angstrom": 2.58, "share_of_its_oxygens_on_Si": 0.38, "share_of_its_oxygens_on_Hf": 0.67}}, "Si_O_Si_bridges": 44, "oxygens_on_one_Si": 8, "O_O_bonds": 0}, "structure_from_the_learned_potentials": {"cell_angstrom": [10.5, 10.5, 28.0], "elements": "Si O Si O O Si Si O Si O O O O Si O Si O O O O Si O Si O O Si Si Si O O O O Si O O Si O O O Si O O O Si O Si O O O O O O O Si Si O O O O O O O Si Si Si O Si O O Si O O O Hf O O O Hf Hf O Hf O O O O O O O O O O Hf O O O Hf O O O Hf O O O O O Hf O O O Hf O Hf O Hf Hf O Hf O O O O O Hf Hf O Hf Hf O O O Hf O Hf Hf O O Hf O O O Hf O Hf Hf Sr O O Mg Mg O Sr Sr Mg Sr O O O Mg O O", "tags": "0000110001101111111110100001111010101101010011010100110011100000000011001221112122121221222111111121221122212212212212111222111122122112212221111111111111111111", "positions_angstrom": [[4.75, 7.036, 8.364], [2.42, 5.132, 5.619], [0.911, 1.338, 5.884], [9.968, 1.146, 5.114], [8.311, 0.755, 11.779], [7.21, 5.569, 9.022], [4.015, 5.354, 5.996], [6.361, 6.863, 8.574], [9.177, 10.267, 5.548], [9.966, 7.836, 9.18], [5.646, 0.475, 11.728], [8.077, 5.046, 7.717], [10.329, 4.852, 12.536], [4.357, 0.469, 10.821], [6.231, 4.484, 9.808], [9.644, 8.68, 13.147], [8.147, 9.002, 13.653], [9.434, 7.713, 11.813], [4.611, 0.718, 9.217], [1.886, 8.692, 9.538], [1.989, 4.709, 9.147], [4.184, 5.686, 7.605], [3.006, 8.18, 10.622], [8.884, 2.545, 7.829], [4.571, 6.675, 5.208], [6.017, 2.934, 5.971], [1.333, 4.062, 6.212], [8.172, 0.239, 10.222], [2.634, 7.358, 11.961], [5.233, 5.878, 11.694], [3.595, 9.563, 11.178], [9.097, 10.41, 7.188], [0.703, 3.722, 11.797], [2.568, 8.235, 5.227], [2.166, 3.597, 12.51], [8.727, 3.839, 6.856], [10.45, 10.118, 12.703], [7.128, 1.114, 9.384], [7.56, 3.459, 5.767], [8.856, 7.768, 10.312], [10.188, 4.301, 6.219], [3.165, 1.53, 11.178], [1.618, 2.688, 5.378], [0.97, 7.788, 8.58], [1.56, 6.257, 8.796], [9.683, 1.081, 12.671], [4.386, 8.223, 7.304], [0.007, 2.239, 11.931], [6.209, 0.022, 7.223], [9.63, 0.636, 9.593], [0.701, 8.116, 7.045], [10.209, 9.089, 5.027], [0.932, 4.066, 10.211], [3.403, 2.514, 12.451], [6.171, 10.5, 5.593], [0.667, 1.459, 7.483], [7.93, 9.123, 10.199], [3.434, 1.617, 13.774], [4.113, 7.372, 9.771], [5.818, 1.536, 5.132], [7.659, 10.104, 5.017], [1.819, 3.884, 7.734], [4.148, 8.184, 5.682], [5.887, 1.155, 8.333], [1.2, 8.951, 5.741], [4.926, 4.071, 5.579], [9.696, 1.158, 8.073], [5.078, 9.391, 5.092], [8.142, 6.268, 10.201], [4.849, 4.59, 10.785], [1.77, 10.483, 5.753], [5.759, 2.565, 7.542], [4.417, 3.895, 15.618], [4.334, 2.59, 22.558], [0.334, 9.593, 20.97], [7.131, 4.353, 19.349], [4.511, 3.86, 18.769], [5.312, 9.541, 18.811], [7.0, 7.84, 21.456], [7.867, 6.024, 16.494], [4.337, 6.088, 22.557], [3.191, 0.84, 22.98], [6.616, 0.607, 14.963], [5.633, 7.838, 22.928], [2.104, 4.449, 19.393], [0.336, 6.092, 20.97], [5.584, 9.592, 20.972], [2.198, 2.724, 16.984], [0.381, 4.34, 22.925], [8.11, 2.59, 21.167], [8.113, 6.09, 21.165], [2.867, 2.64, 18.869], [6.902, 7.988, 19.403], [2.886, 5.925, 17.273], [6.616, 2.708, 16.944], [3.943, 5.94, 18.927], [4.532, 1.292, 18.685], [7.875, 3.876, 15.041], [8.44, 4.34, 22.978], [9.437, 4.58, 16.36], [5.582, 2.591, 20.971], [3.192, 7.841, 22.979], [7.018, 0.686, 19.357], [1.596, 7.818, 19.285], [0.331, 2.589, 20.967], [9.586, 2.589, 22.554], [3.19, 4.34, 22.983], [3.954, 9.706, 17.318], [5.632, 4.339, 22.927], [9.589, 9.589, 22.558], [9.002, 0.328, 17.204], [9.585, 6.089, 22.555], [0.384, 0.841, 22.927], [8.352, 9.552, 18.601], [1.749, 4.34, 21.454], [2.862, 9.591, 21.168], [2.231, 9.468, 18.308], [5.585, 6.089, 20.97], [0.586, 5.045, 15.432], [9.532, 5.191, 18.243], [1.818, 0.827, 19.195], [8.443, 0.842, 22.982], [4.336, 9.59, 22.557], [6.999, 0.84, 21.456], [6.756, 9.407, 17.432], [7.687, 6.206, 18.531], [4.243, 6.647, 13.313], [5.934, 5.991, 14.386], [2.86, 2.591, 21.169], [2.863, 6.089, 21.168], [6.127, 2.59, 18.89], [5.632, 0.842, 22.929], [1.749, 0.839, 21.453], [2.557, 4.576, 15.954], [0.23, 7.896, 14.008], [8.111, 9.59, 21.174], [1.751, 7.84, 21.454], [9.225, 7.783, 18.505], [8.442, 7.837, 22.982], [0.383, 7.841, 22.926], [6.998, 4.34, 21.454], [9.732, 2.687, 16.683], [8.091, 1.647, 15.832], [6.178, 4.753, 15.969], [7.788, 5.236, 12.723], [4.197, 7.916, 19.145], [4.489, 8.43, 13.982], [0.42, 1.216, 17.186], [0.229, 6.501, 19.017], [9.182, 1.44, 14.128], [2.381, 9.645, 13.631], [4.47, 1.352, 15.937], [6.885, 0.07, 13.111], [6.508, 8.307, 15.376], [1.236, 9.996, 16.783], [3.47, 4.603, 9.894], [4.729, 3.41, 11.928], [0.893, 6.091, 13.713], [2.776, 5.79, 14.288], [5.697, 5.928, 17.675]]}, "structure_after_r2SCAN": {"cell_angstrom": [10.5, 10.5, 28.0], "elements": "Si O Si O O Si Si O Si O O O O Si O Si O O O O Si O Si O O Si Si Si O O O O Si O O Si O O O Si O O O Si O Si O O O O O O O Si Si O O O O O O O Si Si Si O Si O O Si O O O Hf O O O Hf Hf O Hf O O O O O O O O O O Hf O O O Hf O O O Hf O O O O O Hf O O O Hf O Hf O Hf Hf O Hf O O O O O Hf Hf O Hf Hf O O O Hf O Hf Hf O O Hf O O O Hf O Hf Hf Sr O O Mg Mg O Sr Sr Mg Sr O O O Mg O O", "tags": "0000110001101111111110100001111010101101010011010100110011100000000011001221112122121221222111111121221122212212212212111222111122122112212221111111111111111111", "positions_angstrom": [[4.75, 7.036, 8.364], [2.42, 5.132, 5.619], [0.911, 1.338, 5.884], [9.968, 1.146, 5.114], [8.322, 0.922, 11.756], [7.232, 5.589, 9.026], [4.015, 5.354, 5.996], [6.361, 6.863, 8.574], [9.177, 10.267, 5.548], [9.979, 7.83, 9.2], [5.654, 0.583, 11.66], [8.077, 5.046, 7.717], [10.409, 5.043, 12.468], [4.338, 0.539, 10.794], [6.265, 4.498, 9.796], [9.667, 8.879, 13.126], [8.183, 9.245, 13.636], [9.42, 7.81, 11.85], [4.593, 0.744, 9.184], [1.859, 8.761, 9.489], [2.042, 4.756, 9.112], [4.184, 5.686, 7.605], [2.978, 8.28, 10.576], [8.884, 2.545, 7.829], [4.571, 6.675, 5.208], [6.017, 2.934, 5.971], [1.333, 4.062, 6.212], [8.178, 0.303, 10.234], [2.587, 7.419, 11.881], [5.289, 5.98, 11.61], [3.604, 9.633, 11.133], [9.097, 10.41, 7.188], [0.733, 3.872, 11.743], [2.568, 8.235, 5.227], [2.184, 3.718, 12.465], [8.727, 3.839, 6.856], [10.47, 10.288, 12.622], [7.138, 1.138, 9.362], [7.56, 3.459, 5.767], [8.869, 7.828, 10.331], [10.188, 4.301, 6.219], [3.176, 1.638, 11.128], [1.618, 2.688, 5.378], [0.97, 7.788, 8.58], [1.622, 6.296, 8.735], [9.74, 1.261, 12.582], [4.386, 8.223, 7.304], [0.007, 2.408, 11.772], [6.209, 0.022, 7.223], [9.641, 0.647, 9.592], [0.701, 8.116, 7.045], [10.209, 9.089, 5.027], [0.952, 4.198, 10.164], [3.404, 2.625, 12.396], [6.171, 10.5, 5.593], [0.667, 1.459, 7.483], [7.947, 9.183, 10.227], [3.424, 1.754, 13.733], [4.089, 7.437, 9.742], [5.818, 1.536, 5.132], [7.659, 10.104, 5.017], [1.819, 3.884, 7.734], [4.148, 8.184, 5.682], [5.887, 1.155, 8.333], [1.2, 8.951, 5.741], [4.926, 4.071, 5.579], [9.696, 1.158, 8.073], [5.078, 9.391, 5.092], [8.153, 6.331, 10.195], [4.89, 4.656, 10.772], [1.77, 10.483, 5.753], [5.759, 2.565, 7.542], [4.546, 4.359, 15.495], [4.492, 3.187, 22.338], [0.492, 10.191, 20.749], [7.263, 4.927, 19.12], [4.663, 4.421, 18.474], [5.526, 10.156, 18.586], [7.158, 8.437, 21.235], [7.999, 6.498, 16.308], [4.495, 6.686, 22.336], [3.349, 1.438, 22.759], [6.767, 1.1, 14.805], [5.791, 8.436, 22.707], [2.286, 5.037, 19.162], [0.494, 6.689, 20.749], [5.743, 10.19, 20.751], [2.318, 3.224, 16.822], [0.539, 4.937, 22.704], [8.268, 3.187, 20.946], [8.271, 6.687, 20.944], [3.032, 3.2, 18.683], [7.052, 8.577, 19.179], [3.046, 6.552, 17.05], [6.761, 3.183, 16.763], [4.094, 6.556, 18.705], [4.685, 1.825, 18.525], [8.025, 4.302, 14.898], [8.599, 4.937, 22.757], [9.587, 5.064, 16.196], [5.74, 3.188, 20.75], [3.35, 8.438, 22.758], [7.2, 1.275, 19.142], [1.749, 8.406, 19.057], [0.489, 3.186, 20.746], [9.744, 3.186, 22.334], [3.348, 4.938, 22.762], [4.204, 10.243, 17.043], [5.79, 4.936, 22.707], [9.747, 10.186, 22.337], [9.28, 0.811, 17.049], [9.743, 6.686, 22.334], [0.542, 1.438, 22.706], [8.556, 10.11, 18.443], [1.907, 4.937, 21.233], [3.02, 10.188, 20.947], [2.485, 10.008, 18.09], [5.743, 6.687, 20.75], [0.748, 5.479, 15.294], [9.69, 5.737, 18.06], [1.978, 1.364, 18.952], [8.601, 1.439, 22.762], [4.494, 10.188, 22.336], [7.157, 1.437, 21.236], [6.982, 10.019, 17.226], [7.86, 6.772, 18.332], [4.357, 6.962, 13.164], [6.048, 6.357, 14.241], [3.018, 3.188, 20.948], [3.021, 6.686, 20.947], [6.278, 3.159, 18.694], [5.79, 1.439, 22.708], [1.907, 1.437, 21.232], [2.693, 5.079, 15.854], [0.287, 8.137, 13.986], [8.269, 10.188, 20.953], [1.909, 8.437, 21.233], [9.382, 8.324, 18.311], [8.6, 8.434, 22.761], [0.541, 8.439, 22.705], [7.156, 4.937, 21.233], [9.873, 3.182, 16.546], [8.266, 2.084, 15.688], [6.31, 5.188, 15.862], [7.896, 5.462, 12.672], [4.308, 8.559, 18.908], [4.529, 8.732, 13.893], [0.666, 1.755, 16.978], [0.402, 7.066, 18.786], [9.396, 1.74, 14.053], [2.32, 9.895, 14.094], [4.653, 1.869, 15.762], [6.879, 0.287, 13.063], [6.485, 8.628, 15.376], [1.544, 10.519, 16.493], [3.513, 4.65, 9.87], [4.749, 3.5, 11.922], [1.065, 6.4, 13.437], [2.924, 6.097, 14.126], [5.837, 6.555, 17.463]]}, "run_times": ["melt and quench of 2 cells with the learned potential PET-MAD, 64 runs (160 atoms): 1,977 to 6,755 s each on 4 vCPUs (AMD EPYC, Intel Xeon).", "r²SCAN relaxation, 128 runs (160 atoms): 87 to 1,146 s each on 16 vCPUs (AMD EPYC, Intel Xeon).", "HSE06 single point, 4 runs (160 atoms): 406 to 487 s each on 16 vCPUs (AMD EPYC)."]}